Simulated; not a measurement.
{"formula": "ZnIn3AsTe4", "space_group": "P1", "property": "electronic permittivity and Born charges", "method": {"name": "HSE06 perturbation theory, with the ions held, on the structure from r²SCAN+rVV10", "program": "dft", "known_error": "In our tests of HSE06 on 19 crystals without moments, the electronic permittivity was typically 2% from the measured one, and at worst 35% too low."}, "notes": ["The indices and the reflectance, at normal incidence, hold well below the gap and above the vibrations, and the polarisability is by Clausius and Mossotti's relation. A single permittivity is a mean over directions, and the single index and the reflectance follow from the mean electronic permittivity. The principal indices are listed lowest first, and the birefringence is their spread.", "Tensors have x along a and y in the plane of a and b, and a Born tensor is that of the atom at its site's listed position, with a row for each direction of the field. An element's sites are numbered in the structure's order.", "The structure's stability wasn't tested in HSE06.", "The values leave out spin–orbit coupling.", "The remaining notes are on the crystal's structure and ground state.", "Without spin–orbit coupling, a narrow gap in r²SCAN+rVV10 of a compound of Sb, Te, Hg or Tl can be too wide as well as too narrow.", "With spin–orbit coupling a gap in r²SCAN+rVV10 is usually too narrow, so it needn't be nearer the real one than the gap without."], "caution": "Some of these results are doubtful; see the notes after them.", "structure": {"cell": {"a": 6.144, "b": 7.514, "c": 7.537, "alpha": 80.52, "beta": 65.92, "gamma": 65.89}, "sites": [["Zn", "1a", 0, 0, 0], ["In", "1a", 0.2187, 0.3897, 0.1859], ["In", "1a", 0.6089, 0.192, 0.6133], ["In", "1a", 0.7928, 0.5871, 0.8097], ["As", "1a", 0.6764, 0.2766, 0.9063], ["Te", "1a", 0.085, 0.062, 0.2972], ["Te", "1a", 0.2682, 0.5254, 0.493], ["Te", "1a", 0.4283, 0.8893, 0.685], ["Te", "1a", 0.8185, 0.7157, 0.127]], "relaxed_in": "r²SCAN+rVV10", "starting_structure": "a guess, made by putting other elements into another crystal's structure, and relaxing or resizing it with learned potentials"}, "values": {"electronic_permittivity": 8.85, "refractive_index": 2.98, "principal_refractive_indices": [2.963, 2.974, 2.99], "birefringence": 0.027, "reflectance_below_the_gap": 0.247, "electronic_polarisability_Å3_per_formula_unit": 50.1, "electronic_permittivity_tensor": [[8.87, 0.04, 0], [0.04, 8.91, -0.01], [0, -0.01, 8.78]], "born_charges_e": [{"site": "Zn", "mean": 2.05, "tensor": [[2.06, -0.37, -0.23], [0.11, 2.18, 0], [0.32, 0.02, 1.9]]}, {"site": "In1", "mean": 2.7, "tensor": [[2.67, 0.22, -0.15], [-0.17, 2.56, -0.11], [0.17, -0.12, 2.86]]}, {"site": "In2", "mean": 2.69, "tensor": [[2.65, -0.52, 0.15], [0.44, 2.6, -0.03], [-0.15, -0.1, 2.82]]}, {"site": "In3", "mean": 2.67, "tensor": [[2.7, 0.55, 0.23], [-0.44, 2.76, 0.06], [-0.25, 0.07, 2.55]]}, {"site": "As", "mean": -2.12, "tensor": [[-2.13, 0.03, 0.01], [0.01, -2.18, -0.04], [0, 0.08, -2.04]]}, {"site": "Te1", "mean": -2.02, "tensor": [[-2.02, -0.48, 0.33], [-0.63, -1.61, -0.16], [0.2, -0.11, -2.43]]}, {"site": "Te2", "mean": -2.01, "tensor": [[-1.98, 0.65, -0.35], [0.71, -1.54, -0.24], [-0.23, -0.22, -2.49]]}, {"site": "Te3", "mean": -1.97, "tensor": [[-1.89, 0.24, 0.55], [0.16, -2.42, 0.23], [0.52, 0.11, -1.59]]}, {"site": "Te4", "mean": -1.99, "tensor": [[-2.05, -0.33, -0.54], [-0.2, -2.34, 0.29], [-0.55, 0.27, -1.58]]}]}, "ground_state": {"method": "r²SCAN+rVV10", "program": "dft", "energy_above_hull_meV_per_atom": 1, "magnetic_order": "none"}, "notes_on_the_results": {"notes": ["Those differ slightly, which adds to the error of any difference between the runs, and can by itself fail a check.", "The field's first k-mesh was too coarse, so HSE06's response is from a finer one.", "Where the gap without exact exchange is narrow or closed, as it is here, HSE06's electronic permittivity can be far off."]}, "run_times": {"this_property": ["HSE06 single point (9 atoms, 36 k-points): 44 s on 16 vCPUs (Intel Xeon).", "HSE06 DFPT permittivity and Born charges with their ground state (9 atoms, 36 k-points, 288-point k-mesh for the field's response in a reduced basis, 2×2×2 k-mesh for the exact exchange in that response): 35 min on 32 vCPUs (Intel Xeon).", "HSE06 DFPT permittivity and Born charges with their ground state (9 atoms, 150 k-points, further k-points of its own for the field's response): 69 min on 32 vCPUs (Intel Xeon).", "Together these used 56 vCPU-hours."]}}